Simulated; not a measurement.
{"formula": "Zn2SnSiAs4", "space_group": "I-42m", "property": "Raman spectrum", "method": {"name": "harmonic modes at Γ, from force constants, Born charges and Raman tensors by perturbation theory in r²SCAN, with Placzek's formula for a powder's areas at 532 nm and 300 K, off resonance", "program": "The DFT code, with our own scripts for the modes, their symmetries and their areas", "known_error": "In our tests on 40 insulators, half of 110 measured Raman lines were met within 1.4%, and nine in ten within 7%."}, "notes": ["Strongest means of largest area. Widths aren't calculated, and a narrow line may stand taller.", "Only a few kinds of bond are examined in naming a mode's motion, so it may also stretch others.", "Stability away from Γ wasn't calculated.", "The values leave out spin–orbit coupling."], "caution": "Some of these results are doubtful; see the notes after them.", "structure": {"cell": {"a": 5.702, "c": 11.432}, "sites": [["Zn", "4d", 0, 0.5, 0.25], ["Sn", "2a", 0, 0, 0], ["Si", "2b", 0, 0, 0.5], ["As", "8i", 0.2297, 0.2297, 0.3697]], "relaxed_in": "r²SCAN", "starting_structure": "a calculated one from the Alexandria database"}, "values": {"lines_allowed_by_symmetry": 14, "strongest_line_cm-1": null, "strongest_line_percent_of_area": null, "strongest_line_efficiency_1e-9_per_cm_per_sr": null, "total_efficiency_1e-9_per_cm_per_sr": null, "lines": [{"frequency_cm-1": 71, "symmetry": "E", "area_percent_of_strongest": null, "kinetic_energy_and_motion": "As 40%, Zn 29%, Sn 28%"}, {"frequency_cm-1": 86, "symmetry": "B1", "area_percent_of_strongest": null, "kinetic_energy_and_motion": "Zn 72%, As 28%"}, {"frequency_cm-1": 101, "symmetry": "B2", "area_percent_of_strongest": null, "kinetic_energy_and_motion": "Sn 45%, As 42%"}, {"frequency_cm-1": 116, "symmetry": "E", "area_percent_of_strongest": null, "kinetic_energy_and_motion": "As 46%, Zn 46%"}, {"frequency_cm-1": 189, "symmetry": "A1", "area_percent_of_strongest": null, "kinetic_energy_and_motion": "As 100%"}, {"frequency_cm-1": 194, "symmetry": "E", "area_percent_of_strongest": null, "kinetic_energy_and_motion": "Sn 33%, Zn 33%, As 28%"}, {"frequency_cm-1": 198, "symmetry": "B2", "area_percent_of_strongest": null, "kinetic_energy_and_motion": "Zn 73%, As 22%; stretches Zn–As"}, {"frequency_cm-1": 218, "symmetry": "A1", "area_percent_of_strongest": null, "kinetic_energy_and_motion": "As 100%"}, {"frequency_cm-1": 222, "symmetry": "E", "area_percent_of_strongest": null, "kinetic_energy_and_motion": "As 60%, Zn 25%; stretches Zn–As"}, {"frequency_cm-1": 231, "symmetry": "B2", "area_percent_of_strongest": null, "kinetic_energy_and_motion": "As 68%, Sn 31%"}, {"frequency_cm-1": 240, "symmetry": "E", "area_percent_of_strongest": null, "kinetic_energy_and_motion": "As 55%, Zn 44%; stretches Zn–As"}, {"frequency_cm-1": 246, "symmetry": "B1", "area_percent_of_strongest": null, "kinetic_energy_and_motion": "As 72%, Zn 28%; stretches Zn–As"}, {"frequency_cm-1": 357, "symmetry": "E", "area_percent_of_strongest": null, "kinetic_energy_and_motion": "Si 81%, As 18%; stretches Si–As"}, {"frequency_cm-1": 407, "symmetry": "B2", "area_percent_of_strongest": null, "kinetic_energy_and_motion": "Si 83%, As 16%; stretches Si–As"}], "optical_modes_by_where_symmetry_allows_them": {"Raman": "2A1 + 2B1", "Raman and infrared": "4B2 + 6E", "neither Raman nor infrared": "A2"}, "mean_electronic_permittivity": 12.96}, "ground_state": {"method": "r²SCAN", "program": "dft", "energy_above_hull_meV_per_atom": 15, "magnetic_order": "none"}, "notes_on_the_results": {"notes": ["In r²SCAN the least direct gap is only 0.40 eV, under our limit of 0.7 eV, below which a response of third order depends strongly on the gap, and may not be converged. So the lines' areas are unsettled, and nothing that rests on them counts as a value.", "By the unsettled areas, the line of largest area, at 357 cm⁻¹ and of symmetry E, has an efficiency of 22730 × 10⁻⁹ per cm and steradian, and 35% of the area of all the transverse lines. Together, they have 64708 × 10⁻⁹ per cm and steradian.", "With a least direct gap of only 0.40 eV in r²SCAN, the Raman strengths are rough, and in our test a gap of 1.2 eV gave ZnO the wrong strongest line. They grow fast as a gap narrows, so any error in the gap shows in them, and a laser of 2.33 eV that is near the real gap, or above it, gives other strengths, by resonance.", "Polar modes are given at their transverse frequencies, with only the Raman area that is scattered within about 15 cm⁻¹ of those. Their longitudinal and oblique waves scatter at other frequencies, up to 413 cm⁻¹, and are left out of the lines, the total and the shares.", "The remaining notes are on the crystal's structure and ground state.", "In r²SCAN, a gap as narrow as this crystal's is often half the real one, or less."]}, "run_times": {"this_property": ["r²SCAN DFPT Γ-point phonons, permittivity and Born charges with their ground state (8 atoms, 200 k-points, further k-points of its own for the field's response): 1.8 min on 16 vCPUs (AMD EPYC).", "r²SCAN DFPT Raman tensors and χ⁽²⁾ with their ground state (8 atoms, 4×4×4 k-mesh, 8×8×8 k-mesh for the density and further k-points of its own for the field's response): 8.3 min on 16 vCPUs (AMD EPYC).", "Together these used 2.7 vCPU-hours."]}}